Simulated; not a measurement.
{"formula": "Ag2ZnSiO4", "space_group": "I-4", "property": "lattice thermal conductivity", "of": {"temperature_K": 600}, "method": {"name": "the phonons' Boltzmann equation by relaxation times, with three-phonon and isotope scattering, and wave-like tunnelling between branches, on forces from r²SCAN", "program": "The DFT code and phono3py 4.13, with our own scripts for the force constants", "known_error": "In our tests near 300 K, some in PBEsol, crystals that were too anharmonic for this method or had imaginary modes came out at 0.3 to 4 times the measured value."}, "notes": ["The crystal is taken as perfectly ordered, and any mixing of its elements on one kind of site, as in a solid solution, would usually lower the conductivity, and greatly if their masses differ widely.", "An element's sites are numbered in the order in which the structure lists them.", "Wavevectors q are in the reciprocal axes of the conventional cell.", "The remaining notes are on the crystal's structure and ground state.", "r²SCAN puts Cu's and Ag's filled d levels too high, so such a compound's gap is typically 0.8 to 1.5 eV too narrow, and can close."], "caution": "Some of these results are doubtful; see the notes after them.", "structure": {"cell": {"a": 4.996, "c": 8.272}, "sites": [["Ag", "2a", 0, 0, 0], ["Ag", "2c", 0, 0.5, 0.25], ["Zn", "2b", 0, 0, 0.5], ["Si", "2d", 0, 0.5, 0.75], ["O", "8g", 0.1519, 0.2773, 0.6376]], "relaxed_in": "r²SCAN", "starting_structure": "a calculated one from the Alexandria database"}, "values": {"conductivity_W_per_m_K": null}, "ground_state": {"method": "r²SCAN", "program": "dft", "energy_above_hull_meV_per_atom": 14, "magnetic_order": "none"}, "notes_on_the_results": {"notes": ["The conductivity isn't settled, since the fitted force constants give imaginary phonons, among them a long sound wave of 4i cm⁻¹ at q = (0, 0, 1/7) (in the Brillouin zone of I-4), moving the atoms mostly perpendicular to c, with 60% of its kinetic energy on Ag (30% on Ag2 and 29% on Ag1), 17% on O and 16% on Zn, which may be the fit's error or a real instability.", "With the imaginary modes simply left out, phono3py gives 0.87 W/(m K) at 600 K, as a mean over directions, with principal values from 0.70 to 0.95. That is by relaxation times and tunnelling, and without four-phonon scattering. It may be far off, and counts as no value. In our test in DFT, five real crystals with modes of up to 110i cm⁻¹ came out at 0.3 to 1.9 times their measured conductivities.", "A separate calculation of its harmonic spectrum, by frozen waves, found no imaginary mode at its own wavevectors."]}, "run_times": {"this_property": ["Drawing of randomly displaced supercells: 2 s on 4 vCPUs (AMD EPYC).", "r²SCAN single point, 158 runs: from 10 s (24 atoms, 16 k-points) to 32 s (40 atoms, 12 k-points) on 4 vCPUs (AMD EPYC), summing to 55 min.", "r²SCAN single point, 24 runs: from 10 s (24 atoms, 50 k-points) to 32 s (40 atoms, 16 k-points) on 16 vCPUs, summing to 6.2 min.", "r²SCAN DFPT permittivity and Born charges with their ground state (8 atoms, 245 k-points, further k-points of its own for the field's response): 23 s on 16 vCPUs (AMD EPYC).", "phono3py, harmonic phonons, after a fit of force constants to given forces (8 atoms, 1,694 q-points): 40 s on 16 vCPUs (Intel Xeon).", "phono3py, phonon Boltzmann transport by relaxation times with three-phonon scattering, after a fit of force constants to given forces (8 atoms, 1,694 q-points): 3.4 min on 16 vCPUs (Intel Xeon).", "Together these used 6.5 vCPU-hours."]}}